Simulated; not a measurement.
{"formula": "CoCrS2", "space_group": "P-4m2", "property": "band gap", "method": {"name": "HSE06, without phonons or spin–orbit coupling", "program": "dft", "known_error": "In our tests HSE06 left no gap in two magnets that are measured to have one of about 1 eV or more."}, "notes": ["The calculation keeps the crystal's symmetry, so it could miss a gap that needs orbitals or charges to order, or atoms to pair.", "The remaining notes are on the crystal's structure and ground state.", "Without a U, r²SCAN+rVV10 can turn an insulating sulfide or selenide with moments into a metal, as r²SCAN did GaV₄S₈ in our tests, though most such metals had no gap in HSE06 either.", "r²SCAN+rVV10 can give a metal moments that are too large, or that the real one lacks, and can choose the wrong order.", "r²SCAN puts the magnetic metals Cr, Fe and Co too low in energy beside many of their compounds, so this crystal's energy above the hull may be too high."], "caution": "Some of these results are doubtful; see the notes after them.", "structure": {"cell": {"a": 3.764, "c": 5.053}, "sites": [["Co", "1a", 0, 0, 0], ["Cr", "1b", 0.5, 0.5, 0], ["S", "2g", 0, 0.5, 0.2491]], "relaxed_in": "r²SCAN+rVV10", "starting_structure": "a calculated one from the Alexandria database"}, "values": {"band_gap_eV": 0.0}, "ground_state": {"method": "r²SCAN+rVV10", "program": "dft", "energy_above_hull_meV_per_atom": 213, "band_gap_eV": 0.0, "magnetic_order": "antiferromagnetic", "kind_of_order_is_decided_in_this_method": false}, "notes_on_the_results": {"notes": ["HSE06's state is the lower of two that were found with the d or f orbitals filled differently, by 19 meV per atom.", "The remaining notes are on the crystal's structure and ground state.", "The magnetic order is undecided, since the lowest states are too close to rank with confidence."]}, "run_times": {"this_property": ["HSE06 single point with band energies, 2 runs (8 atoms, 147 k-points, bands at 8 k-points, spin-polarised): 5.6 to 7.5 min each on 16 vCPUs (AMD EPYC).", "PBEsol+U single point, 3 runs (8 atoms, 16 k-points, spin-polarised): 6 to 12 s each on 4 vCPUs (AMD EPYC), summing to 26 s.", "PBEsol+U search for the lowest filling of the orbitals (8 atoms, 16 k-points, spin-polarised, light settings): 63 s on 4 vCPUs (AMD EPYC).", "PBEsol+U single point (8 atoms, 16 k-points, spin-polarised): 8 s on 4 vCPUs (AMD EPYC).", "Together these used 3.6 vCPU-hours."]}}